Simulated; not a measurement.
{"material": "amorphous Ge₂As₃Se₅", "defect": "electrons trapped by the film itself, singly and as a closed-shell pair", "method": "These results are calculated by density functional theory, in the hybrid HSE06 unless a key names another functional. The film is modelled by 6 periodic cells, with no surface, which were chosen from 10 for a low energy and a wide gap. First a learned NEP potential quenched them from the melt at about 0.5 K/ps under 0.3 GPa, and the learned PET-MAD-S 1.6 annealed those. r²SCAN then aged each by keeping whichever of over 100 local disturbances lowered it, and r²SCAN+rVV10 relaxed it to zero stress. Plain r²SCAN then relaxed its atoms once more. Each site is one cell, with the deepest trap that was found in it at each charge. A pair can lie elsewhere than a single carrier, or switch several bonds, so U needn't be one trap's. A plane-wave PAW code relaxed each charge at fixed volume and spin, first in r²SCAN (500 eV) from distorted starts and from the neighbouring charges' structures, and then in HSE06 (450 eV) from the best of those, at Γ. Spin–orbit coupling and zero-point motion are left out. Charged cells have Kumagai and Oba's correction, and vertical levels that of Gake et al., both in our own code, with the film's dielectric constants from perturbation theory in r²SCAN, at Γ in one to three of its cells.", "known_error": "The cell's size and the search weren't tested for this film. In oxides and nitrides each moved a site's level in HSE06 by about 0.2 eV, which is as large as many of these depths. A pair of carriers is seldom located here, and counts as trapped even where it isn't located.", "check_against_measurements": "Only one quantity was checked in a chalcogenide glass. In As₂Se₃, HSE06's U of a trapped electron or hole averaged −0.39 eV, with a standard deviation of 0.31 over 12 values, against −0.72 for native defects from photoconductivity. That has the right sign, but misses our bar of 0.3 eV, and the measured defects needn't be these.", "definitions": "A level is the Fermi level at which two relaxed charges are equal in energy, whatever barrier lies between them. A vertical level keeps the atoms of its first charge, and has no attraction between electron and hole. Each method's edges are its own highest filled and lowest empty levels of the same cell with nothing added. They can be tail states, and they and the film's own traps can lie on the miscoordinated atoms that a fast quench leaves. U is the level at which a charge gains an electron less that at which it loses one. A carrier counts as spread if under about half of it lies in a sphere of 15 atoms' volume. So small a cell can't hold a shallow, hydrogen-like state. A state with no unpaired electron is spin-restricted. Each method has its own state of each charge, which is the lowest that it found, except that one with a spread carrier has to be 0.7 eV lower to count. Charges that weren't tried can be lower, as the film itself can trap further carriers. A bond is any contact within 0.45 Å of the covalent radii's sum that no third atom bridges at over 80°. An atom's spin or share is that in its Voronoi cell.", "charges_tried": ["0", "−1", "−2"], "site": "4 of 6", "the_host_cells_atoms_by_number_of_bonds_in_r2scan": {"As": {"3": 29, "4": 1}, "Ge": {"3": 2, "4": 18}, "Se": {"2": 49, "3": 1}}, "structure_before_relaxing_made_from_the_r2scan_host": {"lattice_angstrom": [[14.442, -0.408, 0.059], [-0.416, 14.199, -0.184], [0.063, -0.188, 14.085]], "positions_angstrom": {"As1": [10.53, 10.47, 13.0], "As2": [11.55, -0.35, 4.86], "As3": [7.72, 5.37, 1.41], "As4": [6.36, 7.49, 1.35], "As5": [1.17, 8.47, 10.13], "As6": [14.35, 10.76, 1.74], "As7": [12.03, 3.13, 11.62], "As8": [10.77, 9.4, 7.68], "As9": [10.34, 14.39, 15.26], "As10": [4.87, 5.68, 6.9], "As11": [8.09, 10.93, 8.42], "As12": [3.17, 4.18, 10.2], "As13": [-0.21, 7.77, 8.22], "As14": [10.14, 1.52, 11.85], "As15": [10.55, 5.73, 5.78], "As16": [7.34, 5.87, 6.37], "As17": [5.85, 11.92, 8.96], "As18": [4.3, 6.85, 4.83], "As19": [12.01, 13.45, -0.17], "As20": [4.4, 4.94, 3.24], "As21": [4.53, 10.89, 1.23], "As22": [8.38, 2.86, 10.7], "As23": [10.79, 12.32, 6.55], "As24": [9.22, 1.32, 7.48], "As25": [2.39, 11.5, 2.36], "As26": [1.83, 6.61, 4.9], "As27": [9.51, 1.97, 14.19], "As28": [10.71, 1.93, 5.58], "As29": [9.1, 12.55, 10.1], "As30": [14.49, 3.91, 3.59], "Ge31": [5.72, 12.23, 3.02], "Ge32": [13.26, 3.53, 0.59], "Ge33": [1.1, 11.51, 13.59], "Ge34": [13.21, 9.46, 7.55], "Ge35": [1.53, -0.05, 13.3], "Ge36": [3.73, 2.76, 12.95], "Ge37": [2.37, 3.2, 6.1], "Ge38": [1.36, 8.45, 6.47], "Ge39": [10.23, 7.0, 7.9], "Ge40": [3.54, 10.85, 5.49], "Ge41": [3.98, 11.01, 11.87], "Ge42": [10.72, -0.33, 8.55], "Ge43": [11.85, 7.85, 11.13], "Ge44": [2.89, -0.41, 3.74], "Ge45": [12.9, 8.38, 3.97], "Ge46": [13.8, 1.08, 7.34], "Ge47": [6.38, 5.3, 12.18], "Ge48": [8.43, 13.09, 0.65], "Ge49": [0.74, 10.94, 10.26], "Ge50": [9.54, 7.36, 4.24], "Se51": [2.38, 4.65, 12.42], "Se52": [14.38, -0.25, 1.3], "Se53": [2.39, 12.82, 5.83], "Se54": [12.57, 2.73, 2.7], "Se55": [4.2, 6.43, 1.38], "Se56": [2.66, 12.38, 10.44], "Se57": [10.78, 9.42, 4.19], "Se58": [11.72, 4.65, 13.54], "Se59": [3.1, 1.48, 0.56], "Se60": [11.19, 9.86, 9.98], "Se61": [7.34, 7.84, 4.91], "Se62": [9.76, 3.29, 8.74], "Se63": [3.28, 9.45, 7.42], "Se64": [8.2, 10.96, 13.33], "Se65": [13.85, -0.42, 5.51], "Se66": [2.82, 9.54, 3.61], "Se67": [6.75, 4.34, 3.35], "Se68": [4.88, 12.39, 13.63], "Se69": [11.44, 11.36, 1.04], "Se70": [1.72, 2.55, 3.93], "Se71": [10.56, 8.05, 13.14], "Se72": [8.68, 5.03, 11.69], "Se73": [1.42, 5.22, 6.85], "Se74": [13.7, 11.01, 12.09], "Se75": [0.75, 5.06, 1.32], "Se76": [5.91, 3.47, 13.61], "Se77": [13.99, 8.35, 1.85], "Se78": [1.65, 1.75, 7.85], "Se79": [4.76, 3.32, 6.27], "Se80": [12.79, 6.26, 5.09], "Se81": [-0.11, 10.19, 5.31], "Se82": [8.08, 12.23, 2.84], "Se83": [-0.36, 7.75, 11.81], "Se84": [8.41, 12.11, 6.34], "Se85": [6.96, 13.7, 10.16], "Se86": [5.28, 5.39, 10.1], "Se87": [5.67, 10.04, 10.52], "Se88": [3.81, 1.92, 10.74], "Se89": [5.26, 0.18, 3.42], "Se90": [12.69, 2.99, 6.45], "Se91": [5.81, 11.0, 5.09], "Se92": [6.39, 7.53, 13.06], "Se93": [11.46, 6.0, 9.69], "Se94": [13.58, 1.75, 12.92], "Se95": [9.81, 6.34, 2.13], "Se96": [-0.26, 11.84, 8.31], "Se97": [7.55, 0.54, 14.24], "Se98": [2.5, 9.53, 12.97], "Se99": [12.81, 0.5, 9.42], "Se100": [7.9, 6.97, 8.43]}}, "gap_in_hse06_ev": 1.64, "gap_in_r2scan_ev": 1.15, "levels": [{"charges": "0/−1", "above_valence_edge_in_hse06_ev": 1.3, "below_conduction_edge_in_hse06_ev": 0.34, "above_valence_edge_in_r2scan_ev": 0.96}, {"charges": "−1/−2", "above_valence_edge_in_hse06_ev": 1.26, "below_conduction_edge_in_hse06_ev": 0.37, "above_valence_edge_in_r2scan_ev": 1.0}, {"charges": "0/−2", "above_valence_edge_in_hse06_ev": 1.28, "below_conduction_edge_in_hse06_ev": 0.35, "above_valence_edge_in_r2scan_ev": 0.98}], "vertical_levels": [{"from_charge": "−1", "to_charge": "0", "above_valence_edge_in_hse06_ev": 0.61, "below_conduction_edge_in_hse06_ev": 1.03}, {"from_charge": "−1", "to_charge": "−2", "above_valence_edge_in_hse06_ev": 1.65, "below_conduction_edge_in_hse06_ev": -0.02, "notes_on_hse06": ["Here it lies within the conduction band."]}, {"from_charge": "−2", "to_charge": "−1", "above_valence_edge_in_hse06_ev": 0.56, "below_conduction_edge_in_hse06_ev": 1.07}], "u_by_charge_in_hse06_ev": {"−1": -0.04}, "states_in_hse06": [{"charge": "0", "unpaired_electrons": 0, "lowest_of_the_charges_tried_at_fermi_levels": "below 1.28 eV", "unpaired_electrons_tried_in_either_method": [0], "starts": {"HSE06": 1, "r²SCAN": 3}, "largest_force_ev_per_angstrom": 0.037, "relaxed_positions_of_atoms_that_moved_over_0.15_angstrom": {"Se53": [2.3, 12.91, 5.73]}}, {"charge": "−1", "unpaired_electrons": 1, "carriers": "bound", "correction_included_in_hse06_ev": 0.13, "atoms_with_most_spin": [{"atom": "Ge38", "spin": 0.34, "bonds": "Se at 2.42, As at 2.49, As at 2.53 Å"}, {"atom": "Se81", "spin": 0.12, "bonds": "Ge at 2.35, Ge at 2.40 Å"}, {"atom": "As13", "spin": 0.1, "bonds": "As at 2.44, Ge at 2.44, Ge at 2.49 Å"}], "other_minima": [{"uncorrected_energy_over_this_in_hse06_ev": 0.11, "unpaired_electrons": 1}], "unpaired_electrons_tried_in_either_method": [1], "starts": {"HSE06": 6, "r²SCAN": 15}, "largest_force_ev_per_angstrom": 0.026, "relaxed_positions_of_atoms_that_moved_over_0.15_angstrom": {"As4": [6.32, 7.33, 1.41], "As5": [1.17, 8.51, 9.97], "As13": [-0.16, 7.86, 8.03], "As18": [4.3, 6.69, 4.79], "As20": [4.42, 4.75, 3.29], "As26": [1.86, 6.45, 4.89], "Ge34": [13.23, 9.54, 7.38], "Ge38": [1.47, 8.52, 6.28], "Ge40": [3.65, 10.71, 5.55], "Ge44": [2.88, -0.47, 3.94], "Ge45": [12.72, 8.66, 3.91], "Se53": [2.51, 12.67, 5.98], "Se55": [4.19, 6.24, 1.44], "Se57": [10.49, 9.42, 3.97], "Se61": [7.27, 7.67, 4.84], "Se63": [3.53, 9.18, 7.37], "Se67": [6.77, 4.19, 3.36], "Se80": [12.8, 6.54, 5.04], "Se81": [-0.49, 10.61, 5.13], "Se95": [9.78, 6.15, 2.11]}}, {"charge": "−2", "unpaired_electrons": 0, "carriers": "paired, and not located", "lowest_of_the_charges_tried_at_fermi_levels": "above 1.28 eV", "correction_included_in_hse06_ev": 0.5, "unpaired_electrons_tried_in_either_method": [0], "starts": {"HSE06": 1, "r²SCAN": 20}, "largest_force_ev_per_angstrom": 0.024, "relaxed_positions_of_atoms_that_moved_over_0.15_angstrom": {"As2": [11.41, -0.28, 4.86], "As3": [7.67, 5.21, 1.42], "As4": [6.37, 7.35, 1.43], "As8": [11.05, 9.38, 7.67], "As10": [4.92, 5.48, 6.9], "As13": [0.14, 7.79, 8.15], "As15": [10.71, 5.8, 5.75], "As17": [5.94, 11.89, 9.11], "As18": [4.32, 6.66, 4.85], "As20": [4.37, 4.79, 3.27], "As21": [4.55, 10.78, 1.35], "As25": [2.43, 11.38, 2.45], "As26": [1.92, 6.85, 5.19], "As28": [10.58, 1.96, 5.66], "Ge34": [13.53, 9.4, 7.37], "Ge37": [2.31, 3.13, 5.98], "Ge38": [2.6, 7.65, 7.53], "Ge40": [3.39, 10.99, 5.66], "Ge44": [2.85, -0.41, 3.56], "Ge45": [12.8, 8.63, 3.95], "Se53": [2.25, 13.02, 5.7], "Se57": [10.54, 9.37, 3.9], "Se59": [3.11, 1.43, 0.41], "Se61": [7.31, 7.65, 4.8], "Se63": [3.45, 9.96, 7.73], "Se66": [2.73, 9.55, 3.88], "Se67": [6.71, 4.16, 3.34], "Se68": [4.89, 12.32, 13.81], "Se70": [1.58, 2.51, 3.82], "Se73": [1.27, 5.07, 6.72], "Se79": [4.7, 3.14, 6.16], "Se80": [12.86, 6.52, 5.07], "Se81": [-0.47, 10.63, 5.13], "Se85": [7.11, 13.69, 10.25], "Se87": [5.76, 10.08, 10.72], "Se88": [3.84, 1.96, 10.59], "Se91": [5.68, 11.15, 5.21], "Se95": [9.79, 6.03, 2.15], "Se100": [7.96, 6.99, 8.28]}}], "converged_relaxations_on_16_vcpus": {"HSE06": {"count": 8, "median_seconds": 545, "longest_seconds": 775}, "r²SCAN": {"count": 38, "median_seconds": 82, "longest_seconds": 169}}}